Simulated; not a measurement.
{"formula": "Sr4Bi3", "space_group": "I-43d", "property": "surface energy and work function", "of": {"face": "(1 0 0)", "termination": "half a plane of Bi, with 2 Sr at 0.74 Å beneath it as cut"}, "method": {"name": "r²SCAN+rVV10 on a slab", "program": "dft"}, "notes": ["The cut leaves half of one plane on each side, and a face that ends in a whole plane can have very different values.", "The cut breaks 15.7 Sr–Bi (3.39 to 3.61 Å) and 3.9 Sr–Sr (3.87 Å) bonds per nm², for the two new faces together.", "The slab is bare and stoichiometric. A learned potential (PET-OMat) chose its cut and starting positions, from which r²SCAN+rVV10 relaxed it, with its middle held.", "The values leave out spin–orbit coupling.", "The remaining notes are on the crystal's structure and ground state.", "A real form can lie above another if it is made at high pressure or temperature. DFT can also misrank two forms, as r²SCAN puts rutile above anatase, and hcp Co above bcc."], "caution": "Some of these results are doubtful; see the notes after them.", "structure": {"cell": {"a": 10.104}, "sites": [["Sr", "16c", 0.0731, 0.0731, 0.0731], ["Bi", "12a", 0.375, 0, 0.25]], "relaxed_in": "r²SCAN+rVV10", "starting_structure": "a measured one from the Crystallography Open Database", "slab": {"atoms": 42, "thickness_A": 15.2, "surface_cell": {"a": 10.1, "b": 10.1, "gamma": 90.0}}}, "values": {"surface_energy_J_per_m2": null, "work_function_eV": null}, "ground_state": {"method": "r²SCAN+rVV10", "program": "dft", "energy_above_hull_meV_per_atom": 22, "magnetic_order": "none"}, "notes_on_the_results": {"notes": ["More than 3.5 Å below the face, neighbouring atoms move 0.5 Å against each other as the slab relaxes, so it may no longer be a piece of this crystal. So its figures are unreliable, and none is given as a value.", "The remaining notes are on the crystal's structure and ground state.", "The crystal lies 22 meV per atom above another structure of this formula, one built by analogy with a form of Sr₄As₃, in space group Pbam.", "Spin–orbit coupling takes the ground state's density of states at the Fermi level from 0.81 to 0.40 per eV per atom. So large a change may come from a sharp peak, and is then unreliable."], "on_the_method": {"known_error": "None applies, since it gives no value."}}, "run_times": {"this_property": ["The learned potential PET-OMat, first guess at the structure, which DFT may not use (14 atoms): 17 s on 4 vCPUs (Intel Xeon).", "The learned potential PET-OMat, screening and relaxations of candidate slabs, 3 runs (at most 112 atoms): from 53 s (1 face) to 3.7 min (8 faces) on 16 vCPUs (Intel Xeon), summing to 6.3 min.", "r²SCAN+rVV10 relaxation in a fixed cell, 5 runs (cell with vacuum): from 2.3 min (28 atoms, 25 k-points, 5 steps) to 28 min (112 atoms, 6 k-points, 15 steps) on 16 vCPUs (AMD EPYC), summing to 43 min.", "r²SCAN+rVV10 single point, 9 runs: from 66 s (14 atoms, 490 k-points) to 11 min (112 atoms, 12 k-points, cell with vacuum) on 16 vCPUs (AMD EPYC), summing to 32 min.", "r²SCAN+rVV10 single point with band energies (28 atoms, 49 k-points, bands at 20 k-points, cell with vacuum): 3.1 min on 16 vCPUs (AMD EPYC).", "Together these used 22 vCPU-hours.", "These runs were for 5 cuts of its faces together."]}}